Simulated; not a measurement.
{"formula": "TlRuF5", "space_group": "C2/c", "property": "Bader charges", "method": {"name": "r²SCAN, with Bader's analysis of the density", "program": "our DFT code", "known_error": "In our tests on over 100 crystals, our DFT code's and VASP's mean charges of an element differed by 0.01 e in the median, and by about 0.3 e at most, in perchlorates, where our DFT code's match a calculation with all the electrons."}, "notes": ["A Bader charge is not an oxidation state: in a salt it's usually smaller, and in an alloy it also counts how the atoms share the space.", "Our own script averages the atoms' charges, and gives any maximum of the density on a bond between two like atoms of a non-metal or metalloid to those atoms.", "The values leave out spin–orbit coupling.", "The remaining notes are on the crystal's structure and ground state.", "The magnetic orders were compared without spin–orbit coupling, which is strong on Ru, and can change which is lowest.", "r²SCAN can choose the wrong magnetic order, or give one to a crystal that really has none."], "caution": "The crystal's structure or ground state is in some doubt; see the notes after the results.", "values": {"mean_charges_e": {"Tl": 0.94, "Ru": 2.21, "F": -0.63}, "mean_basin_volumes_Å3": {"Tl": 28.5, "Ru": 10.7, "F": 14.9}}, "structure": {"cell": {"a": 7.913, "b": 7.737, "c": 7.468, "beta": 94.14}, "sites": [["Tl", "4e", 0, 0.5157, 0.25], ["Ru", "4a", 0, 0, 0], ["F", "4e", 0, -0.0895, 0.25], ["F", "8f", 0.0741, 0.2274, 0.0743], ["F", "8f", 0.2295, 0.061, 0.4936]], "relaxed_in": "r²SCAN", "starting_structure": "a calculated one from the Alexandria database"}, "ground_state": {"method": "r²SCAN", "program": "our DFT code", "energy_above_hull_meV_per_atom": 12, "magnetic_order": "antiferromagnetic"}, "notes_on_the_results": {"notes": ["The remaining notes are on the crystal's structure and ground state.", "The crystal's relaxation moved far from the starting structure.", "Against the structure on which the magnetic orders were first compared, the lowest one's relaxation strains the crystal by up to 2.1% and shifts atoms by up to 0.07 Å.", "Without a U, the gap in r²SCAN of a compound with moments on an open d shell can be several times too narrow."]}, "run_times": {"this_property": ["Our DFT code, r²SCAN single point with Bader charges (28 atoms, 96 k-points, spin-polarised): 1.7 min on 16 vCPUs (Intel Xeon)."]}}